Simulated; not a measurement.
{"formula": "Sc4P3Se", "space_group": "Cmmm", "property": "orbital make-up of the electronic states", "method": {"name": "r²SCAN, with Löwdin's projections of the states", "program": "our DFT code", "known_error": "In our tests on 61 crystals, our DFT code and VASP agreed within 0.05 eV on a centre and 1 point on a share nine times in ten, but another choice of orbitals often changes a share by 10 to 60% of itself, and typically moves a centre by 0.1 eV, or by 0.3 for an early metal's d and 0.7 for a metal's p."}, "notes": ["Our DFT code projects the states on free atoms' orbitals, made orthogonal by Löwdin's method, and our own script averages over energy, so counts and shares are approximate.", "A shell's centre is the mean energy of the middle 80% of its filled states, over all its element's atoms, and its marks are the means around their 10% and 90% points. Its count includes its share of the bonds, so a formally empty shell has one too.", "Energies are from the Fermi level, and states are counted down to −17 eV. A shell may have gaps between its marks, so its centre is a mean and needn't be a level. Weight in a distant band can pull a mark far out, and the centre too.", "Densities of states are of both spins, and are converged to about 5%, except beside narrow peaks and in dips. Those at the Fermi level are averaged over about 0.1 eV, so beside a steep edge they take in its tail.", "The rest of the states lies in shells that aren't named, such as most elements' outer s, or in no orbital, as between the atoms. Most metals' empty p shells aren't projected on, so their neighbours' counts and shares take in part of that weight.", "The d shell of Sc is wide enough to take in part of the neighbours' states, so its weight in the filled states and at the Fermi level can be too high.", "These states are calculated without spin–orbit coupling, which would split Se 4p."], "values": {"filled_shells": {"Sc 3d": {"electrons_per_atom": 1.8, "centre_eV": -3.3, "lower_mark_eV": null, "upper_mark_eV": -1.0}, "P 3p": {"electrons_per_atom": 4.1, "centre_eV": -3.23, "lower_mark_eV": -5.0, "upper_mark_eV": -2.0}, "Se 4p": {"electrons_per_atom": 4.7, "centre_eV": -4.7, "lower_mark_eV": -5.8, "upper_mark_eV": -2.9}}, "states_at_the_fermi_level_per_eV_per_atom": 0.22, "mean_states_per_eV_per_atom_in_ranges_from_the_fermi_level": {"−1.5 to 0 eV": 0.12, "−0.3 to 0 eV": 0.19, "0 to 0.3 eV": 0.31, "0 to 1.5 eV": 0.55}, "shares_at_the_fermi_level_percent": {"Sc 3d": 82, "P 3p": 9, "Se 4p": 3, "the rest": 6}, "states_at_the_fermi_level_per_eV_per_atom_of_its_element": {"Sc 3d": 0.36, "P 3p": 0.056, "Se 4p": 0.049}}, "structure": {"cell": {"a": 7.578, "b": 10.694, "c": 3.778}, "sites": [["Sc", "4g", 0.2624, 0, 0], ["Sc", "4j", 0, 0.2554, 0.5], ["P", "2c", 0.5, 0, 0.5], ["P", "4e", 0.25, 0.25, 0], ["Se", "2d", 0, 0, 0.5]], "relaxed_in": "r²SCAN", "starting_structure": "a calculated one from the Alexandria database"}, "ground_state": {"method": "r²SCAN", "program": "our DFT code", "energy_above_hull_meV_per_atom": 8, "magnetic_order": "none"}, "notes_on_the_results": {"notes": ["Part of Sc 3d lies far down, among the s bands, which pull its lower mark down to −8.2 eV, so that isn't given as a value.", "Within 1.5 eV of the Fermi level the density of states, per eV and atom and averaged over about 0.1 eV, is highest (1.10) at the upper end of that range. Within 1.5 eV of the Fermi level it is lowest (0.065) at −0.95 eV."]}, "run_times": {"this_property": ["Our DFT code, r²SCAN single point with density of states (8 atoms, 324 k-points, 2,057-point k-mesh for the density of states): 15 s on 16 vCPUs (AMD EPYC)."]}}